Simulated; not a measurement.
{"formula": "TlCaCrF6", "space_group": "Imma", "property": "orbital make-up of the electronic states", "method": {"name": "r²SCAN+U (U = 1 eV on Cr), with Löwdin's projections of the states", "program": "our DFT code", "known_error": "In our tests on eleven compounds of Cr to Ni, VASP's U, which acts on other orbitals than our DFT code's, gave the d states 1 to 9 points more of the valence edge, in one made the lowest empty state another band's, and moved the d states' centre up by up to 0.4 eV and the anion's p down by up to 0.6 in the five where those were compared, while another choice of orbitals often changes a share by 10 to 60% of itself."}, "notes": ["Our DFT code projects the states on free atoms' orbitals, made orthogonal by Löwdin's method, and our own script averages over energy, so counts and shares are approximate.", "A shell's centre is the mean energy of the middle 80% of its filled states, over all its element's atoms, and its marks are the means around their 10% and 90% points. Its count includes its share of the bonds, so a formally empty shell has one too.", "What a shell has below the lowest energy that is counted, as in the 2s bands of N, O and F, is left out, so its count can be short.", "Energies are from the valence-band top, and states are counted down to −12 eV, or −17 for Tl 6s. A shell may have gaps between its marks, so its centre is a mean and needn't be a level. Weight in a distant band can pull a mark far out, and the centre too.", "The U lowers the filled states of the shell that it acts on and raises the empty ones, so these figures depend on its size.", "The shares of the highest filled and the lowest empty state are means over any states that are degenerate with them. Those within 0.3 eV can differ, since a flatter band nearby can outweigh that state.", "The rest of the states lies in shells that aren't named, such as most elements' outer s, or in no orbital, as between the atoms. Most metals' empty p shells aren't projected on, so their neighbours' counts and shares take in part of that weight.", "The empty d shell of Ca is projected on for the shares, and not for the counts.", "The d shell of Ca is wide enough to take in part of the neighbours' states, so its weight in the filled states can be too high.", "These states are calculated without spin–orbit coupling, which would split Tl 6p.", "The remaining notes are on the crystal's structure and ground state.", "In our tests on five chlorides and bromides, the gap in r²SCAN with a U was up to 1.5 eV too narrow. We have tested no fluoride, whose gap may be several eV too narrow.", "r²SCAN+U can choose the wrong magnetic order, or give one to a crystal that really has none."], "caution": "The crystal's structure or ground state is in some doubt; see the notes after the results.", "structure": {"cell": {"a": 7.3, "b": 7.616, "c": 10.028}, "sites": [["Tl", "4e", 0, 0.25, 0.6022], ["Ca", "4a", 0, 0, 0], ["Cr", "4c", 0.25, 0.25, 0.25], ["F", "4e", 0, 0.25, 0.1912], ["F", "4e", 0, 0.25, 0.8902], ["F", "16j", 0.2243, 0.074, 0.3821]], "relaxed_in": "r²SCAN+U (U = 1 eV on Cr)", "starting_structure": "a calculated one from the Alexandria database"}, "values": {"filled_shells": {"Tl 6s": {"electrons_per_atom": 1.9, "centre_eV": -2.45, "lower_mark_eV": -4.9, "upper_mark_eV": -1.3}, "Tl 6p": {"electrons_per_atom": 0.4, "centre_eV": -3.59, "lower_mark_eV": -5.1, "upper_mark_eV": -1.9}, "Cr 3d": {"electrons_per_atom": 3.9, "centre_eV": -2.36, "lower_mark_eV": -5.8, "upper_mark_eV": -0.2}, "F 2p": {"electrons_per_atom": 5.7, "centre_eV": -3.67, "lower_mark_eV": -5.7, "upper_mark_eV": -2.3}}, "shares_within_0.3_eV_of_the_valence_band_top_percent": {"Cr 3d": 63, "F 2p": 30, "Tl 6s": 2, "Tl 6p": 1, "the rest": 3}, "shares_within_0.3_eV_of_the_conduction_band_bottom_percent": {"Cr 3d": 78, "F 2p": 11, "Ca 3d": 1, "the rest": 10}, "shares_of_the_highest_filled_state_percent": {"Cr 3d": 53, "F 2p": 36, "Tl 6s": 7, "the rest": 4}, "shares_of_the_lowest_empty_state_percent": {"Cr 3d": 79, "F 2p": 9, "Ca 3d": 1, "the rest": 11}, "other_spins_edge_below_the_valence_band_top_eV": 1.23, "other_spins_edge_above_the_conduction_band_bottom_eV": 1.26, "top_and_bottom_have_opposite_spins": false}, "ground_state": {"method": "r²SCAN+U", "program": "our DFT code", "energy_above_hull_meV_per_atom": 40, "magnetic_order": "ferromagnetic", "kind_of_order_is_decided_in_this_method": false}, "notes_on_the_results": {"notes": ["The remaining notes are on the crystal's structure and ground state.", "The magnetic order is undecided, since the lowest states are too close to rank with confidence.", "The gap depends on the order: in r²SCAN+U and on the same k-points, another state, with opposed spins and no net moment, has a gap that is 0.17 eV wider."]}, "run_times": {"this_property": ["Our DFT code, r²SCAN+U single point with density of states, 2 runs (18 atoms, 5×5×5 k-mesh, 11×11×11 k-mesh for the density of states, spin-polarised): 87 s to 2.6 min each on 16 vCPUs (Intel Xeon).", "Of these, the runs added for the analysis of the shells (methods run: r²SCAN+U) used 23 vCPU-minutes.", "Of these, the runs added for the analysis of the band edges (methods run: r²SCAN+U) used 42 vCPU-minutes.", "A calculation may also rest on runs that weren't added for it."]}}